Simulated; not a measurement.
{"material": "amorphous Ga₀.₉La₀.₁O₁.₅ on GaN", "family": "amorphous insulators on GaN and silicon carbide", "design": {"channel": "GaN", "host": "Ga", "guest": "La", "share": 0.1, "nitrogen": 0}, "what": "one periodic stack of amorphous Ga₀.₉La₀.₁O₁.₅ and GaN(0001), with two interfaces", "formula": "Ga165La5H18N120O84", "method": "Quenched from the melt with the learned potential PET-MAD, and partly relaxed in r²SCAN with the channel's inner planes held. The barriers use this stack's line-up, HSE06 edges for the channel, and dielectric-dependent PBE0 edges for the vibrating glass. The channel is two mirrored halves, whose backs are capped with hydrogen and face each other across a gap.", "check_against_measurements": {"summary": "Barriers for holes were compared with 18 photoemission values from three groups, mostly of simple oxides on GaN. A change of insulator within one group's values was 0.63 eV off, against 1.03 eV for predicting no change, but among the metal oxides alone it was hardly better than predicting no change. Barriers for electrons failed the same check (1.6 eV off, no better than no change), and oxynitrides, the interface's own dipole and the other properties are unchecked.", "properties": {"barrier for holes": {"bar": "missed, with an error in a change of 0.63 eV, where 0.5 was allowed and predicting no change gives 1.03", "least_change_taken_as_resolved": "0.65 eV"}}, "failed": {"barrier for electrons": "an error in a change of 1.63 eV, against a bar of 0.50 and 1.60 for predicting no change"}}, "known_limit": "Against 12 measured cases on GaN and SiC, ten of this method's conduction edges were within about 0.8 eV, as often high as low. MgO's was about 3 eV too low, and that of an oxide of Al and Ti 1.5 eV too high. So a change in the barrier for electrons between insulators was no better than predicting none.", "caveats": ["By our own rule, a cell is partly crystallised if its cations' strongest Bragg peak is over half a perfect crystal's. Glassy ones have 0.15 to 0.4 of it, and some lie between.", "The hybrid's gaps of these glasses can miss those of real films by about 2 eV either way. Silica's is 9.9 eV against a measured 8.9 (Afanas'ev and Stesmans, 2000), and MgO's barriers on GaN are 2.3 eV for holes and 0.1 for electrons, against a measured 1.2 and 2.8 (Supardan and colleagues, 2019)."], "against_photoemission": "This very pair wasn't compared. In the check's Ga₂O₃ on GaN, the insulator's conduction edge over the channel's valence edge is 0.38 eV below one group's measured value, and the barrier for holes is within 0.1 eV of one group's measured value. This design may miss by another amount.", "quench_ps": 13.8, "partly_crystallised": false, "strongest_bragg_peak_of_the_cations": 0.171, "barriers_ev": {"electrons": 0.43, "holes": 1.337}, "r2scan_gap_at_one_k_point_ev": 2.181, "largest_force_left_ev_angstrom": 0.105, "structure_from_learned_potential": {"lattice_angstrom": [[9.567, 5.524, 0.0], [-9.567, 5.524, 0.0], [0.0, 0.0, 46.694]], "sites_fractional": [["Ga", 0.9994, 0.501, 0.5994], ["Ga", 0.1679, 0.8314, 0.5983], ["Ga", 0.9992, 0.9966, 0.6023], ["Ga", 0.164, 0.3304, 0.5991], ["Ga", 0.3325, 0.6618, 0.6005], ["Ga", 0.3336, 0.1649, 0.6004], ["Ga", 0.5013, 0.4995, 0.5988], ["Ga", 0.665, 0.8361, 0.6012], ["Ga", 0.5005, 0.9987, 0.6017], ["Ga", 0.6623, 0.3301, 0.6011], ["Ga", 0.8299, 0.6676, 0.602], ["Ga", 0.8341, 0.168, 0.6003], ["N", 0.1682, 0.6648, 0.5861], ["N", 0.3365, 0.9997, 0.5865], ["N", 0.1642, 0.1621, 0.5878], ["N", 0.3323, 0.496, 0.5863], ["N", 0.4976, 0.832, 0.5876], ["N", 0.4977, 0.3311, 0.5862], ["N", 0.6656, 0.67, 0.5868], ["N", 0.8363, 0.0015, 0.5876], ["N", 0.6666, 0.1661, 0.5873], ["N", 0.8294, 0.4999, 0.588], ["N", 0.9976, 0.8309, 0.5873], ["N", 0.9986, 0.3325, 0.5862], ["Ga", 0.1672, 0.6663, 0.5448], ["Ga", 0.3345, 0.0003, 0.5451], ["Ga", 0.1662, 0.1654, 0.5455], ["Ga", 0.3333, 0.4997, 0.5449], ["Ga", 0.4998, 0.8334, 0.5456], ["Ga", 0.4996, 0.3328, 0.5449], ["Ga", 0.6669, 0.6676, 0.5453], ["Ga", 0.8342, 0.0003, 0.5456], ["Ga", 0.6665, 0.1666, 0.5455], ["Ga", 0.8324, 0.5002, 0.5457], ["Ga", 0.999, 0.833, 0.5454], ["Ga", 0.9996, 0.333, 0.5448], ["N", 0.0, 0.5, 0.5316], ["N", 0.1667, 0.8333, 0.5316], ["N", 0.0, 0.0, 0.5316], ["N", 0.1667, 0.3333, 0.5316], ["N", 0.3333, 0.6667, 0.5316], ["N", 0.3333, 0.1667, 0.5316], ["N", 0.5, 0.5, 0.5316], ["N", 0.6667, 0.8333, 0.5316], ["N", 0.5, 0.0, 0.5316], ["N", 0.6667, 0.3333, 0.5316], ["N", 0.8333, 0.6667, 0.5316], ["N", 0.8333, 0.1667, 0.5316], ["Ga", 0.0, 0.5, 0.4896], ["Ga", 0.1667, 0.8333, 0.4896], ["Ga", 0.0, 0.0, 0.4896], ["Ga", 0.1667, 0.3333, 0.4896], ["Ga", 0.3333, 0.6667, 0.4896], ["Ga", 0.3333, 0.1667, 0.4896], ["Ga", 0.5, 0.5, 0.4896], ["Ga", 0.6667, 0.8333, 0.4896], ["Ga", 0.5, 0.0, 0.4896], ["Ga", 0.6667, 0.3333, 0.4896], ["Ga", 0.8333, 0.6667, 0.4896], ["Ga", 0.8333, 0.1667, 0.4896], ["N", 0.1667, 0.6667, 0.4759], ["N", 0.3333, 1.0, 0.4759], ["N", 0.1667, 0.1667, 0.4759], ["N", 0.3333, 0.5, 0.4759], ["N", 0.5, 0.8333, 0.4759], ["N", 0.5, 0.3333, 0.4759], ["N", 0.6667, 0.6667, 0.4759], ["N", 0.8333, 1.0, 0.4759], ["N", 0.6667, 0.1667, 0.4759], ["N", 0.8333, 0.5, 0.4759], ["N", 0.0, 0.8333, 0.4759], ["N", 1.0, 0.3333, 0.4759], ["Ga", 0.1667, 0.6667, 0.434], ["Ga", 0.3333, 1.0, 0.434], ["Ga", 0.1667, 0.1667, 0.434], ["Ga", 0.3333, 0.5, 0.434], ["Ga", 0.5, 0.8333, 0.434], ["Ga", 0.5, 0.3333, 0.434], ["Ga", 0.6667, 0.6667, 0.434], ["Ga", 0.8333, 1.0, 0.434], ["Ga", 0.6667, 0.1667, 0.434], ["Ga", 0.8333, 0.5, 0.434], ["Ga", 0.0, 0.8333, 0.434], ["Ga", 1.0, 0.3333, 0.434], ["N", 0.0, 0.5, 0.4203], ["N", 0.1667, 0.8333, 0.4203], ["N", 0.0, 0.0, 0.4203], ["N", 0.1667, 0.3333, 0.4203], ["N", 0.3333, 0.6667, 0.4203], ["N", 0.3333, 0.1667, 0.4203], ["N", 0.5, 0.5, 0.4203], ["N", 0.6667, 0.8333, 0.4203], ["N", 0.5, 0.0, 0.4203], ["N", 0.6667, 0.3333, 0.4203], ["N", 0.8333, 0.6667, 0.4203], ["N", 0.8333, 0.1667, 0.4203], ["Ga", 0.0, 0.5, 0.3784], ["Ga", 0.1667, 0.8333, 0.3784], ["Ga", 0.0, 0.0, 0.3784], ["Ga", 0.1667, 0.3333, 0.3784], ["Ga", 0.3333, 0.6667, 0.3784], ["Ga", 0.3333, 0.1667, 0.3784], ["Ga", 0.5, 0.5, 0.3784], ["Ga", 0.6667, 0.8333, 0.3784], ["Ga", 0.5, 0.0, 0.3784], ["Ga", 0.6667, 0.3333, 0.3784], ["Ga", 0.8333, 0.6667, 0.3784], ["Ga", 0.8333, 0.1667, 0.3784], ["N", 0.1667, 0.6667, 0.3647], ["N", 0.3333, 1.0, 0.3647], ["N", 0.1667, 0.1667, 0.3647], ["N", 0.3333, 0.5, 0.3647], ["N", 0.5, 0.8333, 0.3647], ["N", 0.5, 0.3333, 0.3647], ["N", 0.6667, 0.6667, 0.3647], ["N", 0.8333, 1.0, 0.3647], ["N", 0.6667, 0.1667, 0.3647], ["N", 0.8333, 0.5, 0.3647], ["N", 0.0, 0.8333, 0.3647], ["N", 1.0, 0.3333, 0.3647], ["H", 0.3333, 1.0, 0.3428], ["H", 0.1667, 0.1667, 0.3428], ["H", 0.3333, 0.5, 0.3428], ["H", 0.5, 0.8333, 0.3428], ["H", 0.6667, 0.6667, 0.3428], ["H", 0.6667, 0.1667, 0.3428], ["H", 0.8333, 0.5, 0.3428], ["H", 0.0, 0.8333, 0.3428], ["H", 1.0, 0.3333, 0.3428], ["Ga", 0.0003, 0.4996, 0.9968], ["Ga", 0.1662, 0.8343, 0.9998], ["Ga", 0.9964, 0.9995, 0.9998], ["Ga", 0.1643, 0.3323, 0.0009], ["Ga", 0.3336, 0.6673, 0.0023], ["Ga", 0.3303, 0.1671, 0.9964], ["Ga", 0.4982, 0.4993, 0.0003], ["Ga", 0.6636, 0.8282, 0.0025], ["Ga", 0.4982, 0.9945, 0.0043], ["Ga", 0.6612, 0.3207, 0.9999], ["Ga", 0.8243, 0.6575, 0.0013], ["Ga", 0.8273, 0.1586, 0.9977], ["N", 0.162, 0.6648, 0.0131], ["N", 0.3308, 0.0019, 0.0136], ["N", 0.1649, 0.1648, 0.0133], ["N", 0.3311, 0.498, 0.0147], ["N", 0.4989, 0.8283, 0.0164], ["N", 0.4985, 0.3305, 0.0123], ["N", 0.6634, 0.661, 0.0156], ["N", 0.8317, 0.9986, 0.0143], ["N", 0.6666, 0.1616, 0.0148], ["N", 0.8314, 0.4923, 0.0126], ["N", 0.9949, 0.8286, 0.0123], ["N", 0.9933, 0.3305, 0.0118], ["Ga", 0.1652, 0.666, 0.0553], ["Ga", 0.3324, 0.0011, 0.0554], ["Ga", 0.1671, 0.1665, 0.0551], ["Ga", 0.3335, 0.4997, 0.056], ["Ga", 0.5001, 0.8323, 0.0571], ["Ga", 0.4995, 0.3326, 0.0547], ["Ga", 0.6661, 0.6656, 0.0564], ["Ga", 0.8337, 0.0008, 0.0556], ["Ga", 0.668, 0.1668, 0.056], ["Ga", 0.8336, 0.4985, 0.0549], ["Ga", 0.9993, 0.833, 0.055], ["Ga", 0.9984, 0.333, 0.0545], ["N", 0.0, 0.5, 0.0693], ["N", 0.1667, 0.8333, 0.0693], ["N", 0.0, 0.0, 0.0693], ["N", 0.1667, 0.3333, 0.0693], ["N", 0.3333, 0.6667, 0.0693], ["N", 0.3333, 0.1667, 0.0693], ["N", 0.5, 0.5, 0.0693], ["N", 0.6667, 0.8333, 0.0693], ["N", 0.5, 0.0, 0.0693], ["N", 0.6667, 0.3333, 0.0693], ["N", 0.8333, 0.6667, 0.0693], ["N", 0.8333, 0.1667, 0.0693], ["Ga", 0.0, 0.5, 0.1112], ["Ga", 0.1667, 0.8333, 0.1112], ["Ga", 0.0, 0.0, 0.1112], ["Ga", 0.1667, 0.3333, 0.1112], ["Ga", 0.3333, 0.6667, 0.1112], ["Ga", 0.3333, 0.1667, 0.1112], ["Ga", 0.5, 0.5, 0.1112], ["Ga", 0.6667, 0.8333, 0.1112], ["Ga", 0.5, 0.0, 0.1112], ["Ga", 0.6667, 0.3333, 0.1112], ["Ga", 0.8333, 0.6667, 0.1112], ["Ga", 0.8333, 0.1667, 0.1112], ["N", 0.1667, 0.6667, 0.125], ["N", 0.3333, 1.0, 0.125], ["N", 0.1667, 0.1667, 0.125], ["N", 0.3333, 0.5, 0.125], ["N", 0.5, 0.8333, 0.125], ["N", 0.5, 0.3333, 0.125], ["N", 0.6667, 0.6667, 0.125], ["N", 0.8333, 1.0, 0.125], ["N", 0.6667, 0.1667, 0.125], ["N", 0.8333, 0.5, 0.125], ["N", 0.0, 0.8333, 0.125], ["N", 1.0, 0.3333, 0.125], ["Ga", 0.1667, 0.6667, 0.1669], ["Ga", 0.3333, 1.0, 0.1669], ["Ga", 0.1667, 0.1667, 0.1669], ["Ga", 0.3333, 0.5, 0.1669], ["Ga", 0.5, 0.8333, 0.1669], ["Ga", 0.5, 0.3333, 0.1669], ["Ga", 0.6667, 0.6667, 0.1669], ["Ga", 0.8333, 1.0, 0.1669], ["Ga", 0.6667, 0.1667, 0.1669], ["Ga", 0.8333, 0.5, 0.1669], ["Ga", 0.0, 0.8333, 0.1669], ["Ga", 1.0, 0.3333, 0.1669], ["N", 0.0, 0.5, 0.1806], ["N", 0.1667, 0.8333, 0.1806], ["N", 0.0, 0.0, 0.1806], ["N", 0.1667, 0.3333, 0.1806], ["N", 0.3333, 0.6667, 0.1806], ["N", 0.3333, 0.1667, 0.1806], ["N", 0.5, 0.5, 0.1806], ["N", 0.6667, 0.8333, 0.1806], ["N", 0.5, 0.0, 0.1806], ["N", 0.6667, 0.3333, 0.1806], ["N", 0.8333, 0.6667, 0.1806], ["N", 0.8333, 0.1667, 0.1806], ["Ga", 0.0, 0.5, 0.2225], ["Ga", 0.1667, 0.8333, 0.2225], ["Ga", 0.0, 0.0, 0.2225], ["Ga", 0.1667, 0.3333, 0.2225], ["Ga", 0.3333, 0.6667, 0.2225], ["Ga", 0.3333, 0.1667, 0.2225], ["Ga", 0.5, 0.5, 0.2225], ["Ga", 0.6667, 0.8333, 0.2225], ["Ga", 0.5, 0.0, 0.2225], ["Ga", 0.6667, 0.3333, 0.2225], ["Ga", 0.8333, 0.6667, 0.2225], ["Ga", 0.8333, 0.1667, 0.2225], ["N", 0.1667, 0.6667, 0.2362], ["N", 0.3333, 1.0, 0.2362], ["N", 0.1667, 0.1667, 0.2362], ["N", 0.3333, 0.5, 0.2362], ["N", 0.5, 0.8333, 0.2362], ["N", 0.5, 0.3333, 0.2362], ["N", 0.6667, 0.6667, 0.2362], ["N", 0.8333, 1.0, 0.2362], ["N", 0.6667, 0.1667, 0.2362], ["N", 0.8333, 0.5, 0.2362], ["N", 0.0, 0.8333, 0.2362], ["N", 1.0, 0.3333, 0.2362], ["H", 0.3333, 1.0, 0.258], ["H", 0.1667, 0.1667, 0.258], ["H", 0.3333, 0.5, 0.258], ["H", 0.5, 0.8333, 0.258], ["H", 0.6667, 0.6667, 0.258], ["H", 0.6667, 0.1667, 0.258], ["H", 0.8333, 0.5, 0.258], ["H", 0.0, 0.8333, 0.258], ["H", 1.0, 0.3333, 0.258], ["Ga", 0.3357, 0.4787, 0.6537], ["Ga", 0.8643, 0.0495, 0.7242], ["Ga", 0.6068, 0.583, 0.8343], ["O", 0.4558, 0.7666, 0.765], ["O", 0.2594, 0.5166, 0.7437], ["O", 0.6289, 0.1698, 0.6864], ["O", 0.0562, 0.8195, 0.6892], ["O", 0.9745, 0.5795, 0.7897], ["O", 0.5366, 0.5694, 0.7386], ["O", 0.8062, 0.1226, 0.958], ["O", 0.1745, 0.3644, 0.9623], ["O", 0.3216, 0.1354, 0.6396], ["O", 0.8421, 0.8222, 0.923], ["Ga", 0.424, 0.4149, 0.7147], ["Ga", 0.8605, 0.806, 0.7552], ["Ga", 0.3829, 0.1683, 0.8578], ["Ga", 0.34, 0.1137, 0.9249], ["O", 0.9645, 0.3935, 0.7499], ["O", 0.3106, 0.0193, 0.6851], ["O", 0.7167, 0.845, 0.7453], ["Ga", 0.6176, 0.9455, 0.7668], ["O", 0.3189, 0.4526, 0.6912], ["Ga", 0.1406, 0.113, 0.7431], ["La", 0.9291, 0.2538, 0.7911], ["Ga", 0.6332, 0.1027, 0.9391], ["O", 0.7369, 0.4479, 0.9082], ["O", 0.2883, 0.4722, 0.9102], ["O", 0.142, 0.1666, 0.7823], ["Ga", 0.6041, 0.2219, 0.7685], ["O", 0.4426, 0.2037, 0.7869], ["O", 0.9947, 0.0042, 0.9601], ["O", 0.6744, 0.2902, 0.9603], ["O", 0.2737, 0.7318, 0.9135], ["O", 0.5245, 0.0188, 0.6416], ["Ga", 0.7976, 0.4655, 0.9461], ["Ga", 0.479, 0.6146, 0.7743], ["Ga", 0.6822, 0.3393, 0.7033], ["O", 0.1599, 0.3367, 0.6391], ["O", 0.3858, 0.9149, 0.8136], ["O", 0.0199, 0.4745, 0.8931], ["O", 0.2704, 0.2268, 0.835], ["Ga", 0.0348, 0.8729, 0.9388], ["O", 0.3334, 0.6792, 0.963], ["O", 0.4062, 0.2537, 0.8951], ["O", 0.5386, 0.3758, 0.6908], ["O", 0.8448, 0.1876, 0.6408], ["Ga", 0.9032, 0.6678, 0.8105], ["O", 0.7803, 0.1008, 0.7522], ["O", 0.7448, 0.7301, 0.6912], ["O", 0.0504, 0.4293, 0.6895], ["O", 0.9832, 0.5154, 0.9547], ["Ga", 0.6534, 0.4907, 0.6575], ["Ga", 0.3432, 0.6979, 0.7325], ["O", 0.3325, 0.6362, 0.6397], ["O", 0.9099, 0.0716, 0.8991], ["O", 0.9727, 0.9571, 0.732], ["O", 0.9984, 0.9689, 0.6436], ["O", 0.0085, 0.7284, 0.843], ["O", 0.6875, 0.8141, 0.9645], ["O", 0.0121, 0.4992, 0.6381], ["O", 0.7153, 0.5219, 0.8108], ["O", 0.2276, 0.6834, 0.8508], ["Ga", 0.7337, 0.0371, 0.8883], ["O", 0.7295, 0.2711, 0.798], ["O", 0.4977, 0.495, 0.6388], ["O", 0.7902, 0.9989, 0.6876], ["O", 0.2261, 0.9943, 0.7486], ["O", 0.7426, 0.755, 0.8504], ["La", 0.4346, 0.698, 0.8851], ["Ga", 0.0667, 0.5146, 0.8526], ["Ga", 0.2119, 0.8379, 0.8371], ["Ga", 0.28, 0.4045, 0.832], ["O", 0.1819, 0.8544, 0.9598], ["O", 0.1729, 0.9362, 0.8046], ["Ga", 0.7687, 0.8683, 0.8181], ["La", 0.9612, 0.8671, 0.8768], ["Ga", 0.8135, 0.8552, 0.6597], ["O", 0.4289, 0.5432, 0.8502], ["O", 0.3264, 0.2697, 0.7393], ["O", 0.6354, 0.9285, 0.9193], ["Ga", 0.3328, 0.5231, 0.9476], ["O", 0.4421, 0.0292, 0.9206], ["O", 0.7307, 0.1938, 0.9026], ["O", 0.779, 0.6069, 0.9623], ["O", 0.7919, 0.6695, 0.641], ["O", 0.6855, 0.882, 0.6398], ["O", 0.2132, 0.7408, 0.7201], ["Ga", 0.881, 0.6794, 0.6996], ["O", 0.5824, 0.5971, 0.9067], ["O", 0.5044, 0.0324, 0.7612], ["Ga", 0.0867, 0.6212, 0.9204], ["Ga", 0.8876, 0.5049, 0.7566], ["O", 0.6233, 0.3235, 0.6399], ["Ga", 0.1001, 0.3953, 0.725], ["Ga", 0.6884, 0.0497, 0.6625], ["O", 0.6922, 0.9898, 0.8051], ["Ga", 0.0035, 0.3431, 0.6549], ["O", 0.0045, 0.7256, 0.9136], ["Ga", 0.3357, 0.9987, 0.7825], ["Ga", 0.3404, 0.2874, 0.779], ["Ga", 0.689, 0.3587, 0.8299], ["Ga", 0.8257, 0.3686, 0.8883], ["O", 0.4718, 0.7622, 0.7028], ["O", 0.8816, 0.8124, 0.7933], ["O", 0.0494, 0.2079, 0.7268], ["O", 0.3225, 0.1931, 0.9577], ["O", 0.4946, 0.5297, 0.9612], ["Ga", 0.6092, 0.733, 0.7151], ["O", 0.1711, 0.8273, 0.6372], ["O", 0.1062, 0.3892, 0.832], ["Ga", 0.214, 0.9046, 0.7158], ["O", 0.5067, 0.9717, 0.9662], ["La", 0.1286, 0.2299, 0.9218], ["La", 0.1828, 0.672, 0.6695], ["Ga", 0.4777, 0.1453, 0.6609], ["Ga", 0.8078, 0.963, 0.9401], ["Ga", 0.5667, 0.4346, 0.8943], ["O", 0.2373, 0.987, 0.8604], ["O", 0.5489, 0.1737, 0.8431], ["O", 0.5881, 0.4222, 0.8556], ["Ga", 0.5594, 0.0128, 0.8302], ["O", 0.606, 0.9392, 0.8603], ["O", 0.6054, 0.6986, 0.8032], ["Ga", 0.1645, 0.9685, 0.6572], ["O", 0.7004, 0.3645, 0.7426], ["O", 0.8582, 0.3971, 0.8491], ["O", 0.8777, 0.659, 0.7391], ["O", 0.8079, 0.5043, 0.6841], ["O", 0.3687, 0.4483, 0.7945], ["Ga", 0.3506, 0.8552, 0.9437], ["Ga", 0.6719, 0.6682, 0.9416], ["O", 0.1497, 0.0244, 0.9138], ["O", 0.9489, 0.0196, 0.8311], ["Ga", 0.1182, 0.0606, 0.8164]]}, "structure_after_r2scan": {"lattice_angstrom": [[9.567, 5.524, 0.0], [-9.567, 5.524, 0.0], [0.0, 0.0, 46.694]], "sites_fractional": [["Ga", 0.9975, 0.4984, 0.5988], ["Ga", 0.1685, 0.8334, 0.5986], ["Ga", 0.0005, 0.9976, 0.602], ["Ga", 0.166, 0.3307, 0.5987], ["Ga", 0.3304, 0.6628, 0.602], ["Ga", 0.3349, 0.1667, 0.5996], ["Ga", 0.4989, 0.5014, 0.5983], ["Ga", 0.668, 0.838, 0.6031], ["Ga", 0.5012, 0.9996, 0.602], ["Ga", 0.6632, 0.3315, 0.6007], ["Ga", 0.8306, 0.664, 0.6026], ["Ga", 0.8343, 0.1679, 0.6], ["N", 0.1671, 0.6654, 0.5866], ["N", 0.3377, 0.0005, 0.5864], ["N", 0.165, 0.1623, 0.5872], ["N", 0.3316, 0.4992, 0.5862], ["N", 0.499, 0.8318, 0.5888], ["N", 0.4989, 0.3341, 0.586], ["N", 0.6673, 0.6717, 0.5878], ["N", 0.8363, 0.0012, 0.5878], ["N", 0.6668, 0.1666, 0.5874], ["N", 0.8293, 0.4985, 0.5871], ["N", 0.997, 0.8305, 0.5877], ["N", 0.9997, 0.3315, 0.5859], ["Ga", 0.1674, 0.6665, 0.5451], ["Ga", 0.3348, 0.0003, 0.545], ["Ga", 0.1661, 0.1654, 0.5452], ["Ga", 0.3331, 0.5004, 0.5448], ["Ga", 0.5, 0.8332, 0.5462], ["Ga", 0.4999, 0.3333, 0.5447], ["Ga", 0.6676, 0.6685, 0.5458], ["Ga", 0.834, 0.9999, 0.5457], ["Ga", 0.6664, 0.1667, 0.5454], ["Ga", 0.8323, 0.5001, 0.5454], ["Ga", 0.9988, 0.8327, 0.5456], ["Ga", 0.9997, 0.3329, 0.5446], ["N", 0.0, 0.5, 0.5316], ["N", 0.1667, 0.8333, 0.5316], ["N", 0.0, 0.0, 0.5316], ["N", 0.1667, 0.3333, 0.5316], ["N", 0.3333, 0.6667, 0.5316], ["N", 0.3333, 0.1667, 0.5316], ["N", 0.5, 0.5, 0.5316], ["N", 0.6667, 0.8333, 0.5316], ["N", 0.5, 0.0, 0.5316], ["N", 0.6667, 0.3333, 0.5316], ["N", 0.8333, 0.6667, 0.5316], ["N", 0.8333, 0.1667, 0.5316], ["Ga", 0.0, 0.5, 0.4896], ["Ga", 0.1667, 0.8333, 0.4896], ["Ga", 0.0, 0.0, 0.4896], ["Ga", 0.1667, 0.3333, 0.4896], ["Ga", 0.3333, 0.6667, 0.4896], ["Ga", 0.3333, 0.1667, 0.4896], ["Ga", 0.5, 0.5, 0.4896], ["Ga", 0.6667, 0.8333, 0.4896], ["Ga", 0.5, 0.0, 0.4896], ["Ga", 0.6667, 0.3333, 0.4896], ["Ga", 0.8333, 0.6667, 0.4896], ["Ga", 0.8333, 0.1667, 0.4896], ["N", 0.1667, 0.6667, 0.4759], ["N", 0.3333, 1.0, 0.4759], ["N", 0.1667, 0.1667, 0.4759], ["N", 0.3333, 0.5, 0.4759], ["N", 0.5, 0.8333, 0.4759], ["N", 0.5, 0.3333, 0.4759], ["N", 0.6667, 0.6667, 0.4759], ["N", 0.8333, 1.0, 0.4759], ["N", 0.6667, 0.1667, 0.4759], ["N", 0.8333, 0.5, 0.4759], ["N", 0.0, 0.8333, 0.4759], ["N", 1.0, 0.3333, 0.4759], ["Ga", 0.1667, 0.6667, 0.434], ["Ga", 0.3333, 1.0, 0.434], ["Ga", 0.1667, 0.1667, 0.434], ["Ga", 0.3333, 0.5, 0.434], ["Ga", 0.5, 0.8333, 0.434], ["Ga", 0.5, 0.3333, 0.434], ["Ga", 0.6667, 0.6667, 0.434], ["Ga", 0.8333, 1.0, 0.434], ["Ga", 0.6667, 0.1667, 0.434], ["Ga", 0.8333, 0.5, 0.434], ["Ga", 0.0, 0.8333, 0.434], ["Ga", 1.0, 0.3333, 0.434], ["N", 0.0, 0.5, 0.4203], ["N", 0.1667, 0.8333, 0.4203], ["N", 0.0, 0.0, 0.4203], ["N", 0.1667, 0.3333, 0.4203], ["N", 0.3333, 0.6667, 0.4203], ["N", 0.3333, 0.1667, 0.4203], ["N", 0.5, 0.5, 0.4203], ["N", 0.6667, 0.8333, 0.4203], ["N", 0.5, 0.0, 0.4203], ["N", 0.6667, 0.3333, 0.4203], ["N", 0.8333, 0.6667, 0.4203], ["N", 0.8333, 0.1667, 0.4203], ["Ga", 0.0, 0.5, 0.3784], ["Ga", 0.1667, 0.8333, 0.3784], ["Ga", 0.0, 0.0, 0.3784], ["Ga", 0.1667, 0.3333, 0.3784], ["Ga", 0.3333, 0.6667, 0.3784], ["Ga", 0.3333, 0.1667, 0.3784], ["Ga", 0.5, 0.5, 0.3784], ["Ga", 0.6667, 0.8333, 0.3784], ["Ga", 0.5, 0.0, 0.3784], ["Ga", 0.6667, 0.3333, 0.3784], ["Ga", 0.8333, 0.6667, 0.3784], ["Ga", 0.8333, 0.1667, 0.3784], ["N", 0.1667, 0.6667, 0.3647], ["N", 0.3333, 1.0, 0.3647], ["N", 0.1667, 0.1667, 0.3647], ["N", 0.3333, 0.5, 0.3647], ["N", 0.5, 0.8333, 0.3647], ["N", 0.5, 0.3333, 0.3647], ["N", 0.6667, 0.6667, 0.3647], ["N", 0.8333, 1.0, 0.3647], ["N", 0.6667, 0.1667, 0.3647], ["N", 0.8333, 0.5, 0.3647], ["N", 0.0, 0.8333, 0.3647], ["N", 1.0, 0.3333, 0.3647], ["H", 0.3333, 1.0, 0.3428], ["H", 0.1667, 0.1667, 0.3428], ["H", 0.3333, 0.5, 0.3428], ["H", 0.5, 0.8333, 0.3428], ["H", 0.6667, 0.6667, 0.3428], ["H", 0.6667, 0.1667, 0.3428], ["H", 0.8333, 0.5, 0.3428], ["H", 0.0, 0.8333, 0.3428], ["H", 1.0, 0.3333, 0.3428], ["Ga", 0.0034, 0.5041, 0.9967], ["Ga", 0.1694, 0.8383, 0.9998], ["Ga", 0.0, 0.0037, 0.0002], ["Ga", 0.1682, 0.3367, 0.0005], ["Ga", 0.3364, 0.6712, 0.0023], ["Ga", 0.3339, 0.1711, 0.997], ["Ga", 0.5009, 0.5033, 0.0], ["Ga", 0.6668, 0.8326, 0.0024], ["Ga", 0.5022, 0.9992, 0.0043], ["Ga", 0.6647, 0.3252, 0.9999], ["Ga", 0.8276, 0.6618, 0.0014], ["Ga", 0.8315, 0.1632, 0.9982], ["N", 0.1647, 0.6684, 0.0131], ["N", 0.3342, 0.0052, 0.0137], ["N", 0.1684, 0.1692, 0.0134], ["N", 0.3344, 0.5021, 0.0147], ["N", 0.502, 0.8324, 0.0163], ["N", 0.5021, 0.335, 0.0125], ["N", 0.6663, 0.6652, 0.0154], ["N", 0.8349, 0.0022, 0.0144], ["N", 0.6703, 0.1662, 0.0149], ["N", 0.8345, 0.4965, 0.0126], ["N", 0.9982, 0.8324, 0.0125], ["N", 0.9975, 0.3352, 0.0118], ["Ga", 0.1654, 0.6663, 0.0552], ["Ga", 0.3329, 0.0015, 0.0555], ["Ga", 0.1675, 0.1673, 0.0551], ["Ga", 0.3338, 0.5001, 0.0559], ["Ga", 0.5004, 0.8327, 0.057], ["Ga", 0.5, 0.3333, 0.0547], ["Ga", 0.6662, 0.666, 0.0563], ["Ga", 0.8338, 0.0011, 0.0557], ["Ga", 0.6683, 0.1673, 0.056], ["Ga", 0.8339, 0.499, 0.0549], ["Ga", 0.9997, 0.8334, 0.0551], ["Ga", 0.9991, 0.3337, 0.0544], ["N", 0.0, 0.5, 0.0693], ["N", 0.1667, 0.8333, 0.0693], ["N", 0.0, 0.0, 0.0693], ["N", 0.1667, 0.3333, 0.0693], ["N", 0.3333, 0.6667, 0.0693], ["N", 0.3333, 0.1667, 0.0693], ["N", 0.5, 0.5, 0.0693], ["N", 0.6667, 0.8333, 0.0693], ["N", 0.5, 0.0, 0.0693], ["N", 0.6667, 0.3333, 0.0693], ["N", 0.8333, 0.6667, 0.0693], ["N", 0.8333, 0.1667, 0.0693], ["Ga", 0.0, 0.5, 0.1112], ["Ga", 0.1667, 0.8333, 0.1112], ["Ga", 0.0, 0.0, 0.1112], ["Ga", 0.1667, 0.3333, 0.1112], ["Ga", 0.3333, 0.6667, 0.1112], ["Ga", 0.3333, 0.1667, 0.1112], ["Ga", 0.5, 0.5, 0.1112], ["Ga", 0.6667, 0.8333, 0.1112], ["Ga", 0.5, 0.0, 0.1112], ["Ga", 0.6667, 0.3333, 0.1112], ["Ga", 0.8333, 0.6667, 0.1112], ["Ga", 0.8333, 0.1667, 0.1112], ["N", 0.1667, 0.6667, 0.125], ["N", 0.3333, 1.0, 0.125], ["N", 0.1667, 0.1667, 0.125], ["N", 0.3333, 0.5, 0.125], ["N", 0.5, 0.8333, 0.125], ["N", 0.5, 0.3333, 0.125], ["N", 0.6667, 0.6667, 0.125], ["N", 0.8333, 1.0, 0.125], ["N", 0.6667, 0.1667, 0.125], ["N", 0.8333, 0.5, 0.125], ["N", 0.0, 0.8333, 0.125], ["N", 1.0, 0.3333, 0.125], ["Ga", 0.1667, 0.6667, 0.1669], ["Ga", 0.3333, 1.0, 0.1669], ["Ga", 0.1667, 0.1667, 0.1669], ["Ga", 0.3333, 0.5, 0.1669], ["Ga", 0.5, 0.8333, 0.1669], ["Ga", 0.5, 0.3333, 0.1669], ["Ga", 0.6667, 0.6667, 0.1669], ["Ga", 0.8333, 1.0, 0.1669], ["Ga", 0.6667, 0.1667, 0.1669], ["Ga", 0.8333, 0.5, 0.1669], ["Ga", 0.0, 0.8333, 0.1669], ["Ga", 1.0, 0.3333, 0.1669], ["N", 0.0, 0.5, 0.1806], ["N", 0.1667, 0.8333, 0.1806], ["N", 0.0, 0.0, 0.1806], ["N", 0.1667, 0.3333, 0.1806], ["N", 0.3333, 0.6667, 0.1806], ["N", 0.3333, 0.1667, 0.1806], ["N", 0.5, 0.5, 0.1806], ["N", 0.6667, 0.8333, 0.1806], ["N", 0.5, 0.0, 0.1806], ["N", 0.6667, 0.3333, 0.1806], ["N", 0.8333, 0.6667, 0.1806], ["N", 0.8333, 0.1667, 0.1806], ["Ga", 0.0, 0.5, 0.2225], ["Ga", 0.1667, 0.8333, 0.2225], ["Ga", 0.0, 0.0, 0.2225], ["Ga", 0.1667, 0.3333, 0.2225], ["Ga", 0.3333, 0.6667, 0.2225], ["Ga", 0.3333, 0.1667, 0.2225], ["Ga", 0.5, 0.5, 0.2225], ["Ga", 0.6667, 0.8333, 0.2225], ["Ga", 0.5, 0.0, 0.2225], ["Ga", 0.6667, 0.3333, 0.2225], ["Ga", 0.8333, 0.6667, 0.2225], ["Ga", 0.8333, 0.1667, 0.2225], ["N", 0.1667, 0.6667, 0.2362], ["N", 0.3333, 1.0, 0.2362], ["N", 0.1667, 0.1667, 0.2362], ["N", 0.3333, 0.5, 0.2362], ["N", 0.5, 0.8333, 0.2362], ["N", 0.5, 0.3333, 0.2362], ["N", 0.6667, 0.6667, 0.2362], ["N", 0.8333, 1.0, 0.2362], ["N", 0.6667, 0.1667, 0.2362], ["N", 0.8333, 0.5, 0.2362], ["N", 0.0, 0.8333, 0.2362], ["N", 1.0, 0.3333, 0.2362], ["H", 0.3333, 1.0, 0.258], ["H", 0.1667, 0.1667, 0.258], ["H", 0.3333, 0.5, 0.258], ["H", 0.5, 0.8333, 0.258], ["H", 0.6667, 0.6667, 0.258], ["H", 0.6667, 0.1667, 0.258], ["H", 0.8333, 0.5, 0.258], ["H", 0.0, 0.8333, 0.258], ["H", 1.0, 0.3333, 0.258], ["Ga", 0.3283, 0.4834, 0.6553], ["Ga", 0.8971, 0.0797, 0.7267], ["Ga", 0.6134, 0.5979, 0.8341], ["O", 0.4848, 0.7951, 0.7628], ["O", 0.2988, 0.5508, 0.7415], ["O", 0.6457, 0.188, 0.6856], ["O", 0.0757, 0.8451, 0.6894], ["O", 0.9543, 0.5477, 0.7875], ["O", 0.5685, 0.596, 0.7389], ["O", 0.8143, 0.1321, 0.9586], ["O", 0.1835, 0.3738, 0.9621], ["O", 0.3291, 0.1452, 0.6386], ["O", 0.8495, 0.8359, 0.9227], ["Ga", 0.4563, 0.4402, 0.7163], ["Ga", 0.8908, 0.8333, 0.7569], ["Ga", 0.3937, 0.2008, 0.8582], ["Ga", 0.3506, 0.1275, 0.9252], ["O", 0.0076, 0.4291, 0.7454], ["O", 0.3294, 0.0482, 0.6851], ["O", 0.7501, 0.8764, 0.7461], ["Ga", 0.6482, 0.9739, 0.767], ["O", 0.3333, 0.4464, 0.6921], ["Ga", 0.1738, 0.1361, 0.7438], ["La", 0.9545, 0.3192, 0.7912], ["Ga", 0.6443, 0.1167, 0.9389], ["O", 0.7409, 0.4614, 0.908], ["O", 0.2953, 0.489, 0.9097], ["O", 0.1673, 0.1762, 0.7833], ["Ga", 0.6223, 0.2411, 0.769], ["O", 0.4629, 0.2231, 0.788], ["O", 0.0011, 0.0117, 0.9606], ["O", 0.6815, 0.2996, 0.9603], ["O", 0.2831, 0.7483, 0.914], ["O", 0.5301, 0.0254, 0.6419], ["Ga", 0.8023, 0.4746, 0.9457], ["Ga", 0.4925, 0.6359, 0.7735], ["Ga", 0.717, 0.3617, 0.7024], ["O", 0.1639, 0.3345, 0.6385], ["O", 0.4184, 0.9473, 0.8131], ["O", 0.0307, 0.5071, 0.8911], ["O", 0.2871, 0.2605, 0.8345], ["Ga", 0.0439, 0.8876, 0.9387], ["O", 0.3394, 0.6891, 0.9631], ["O", 0.4082, 0.271, 0.8965], ["O", 0.5897, 0.4241, 0.692], ["O", 0.8467, 0.1851, 0.6403], ["Ga", 0.9056, 0.6566, 0.809], ["O", 0.8106, 0.1348, 0.7529], ["O", 0.7751, 0.7609, 0.6907], ["O", 0.0798, 0.4304, 0.6868], ["O", 0.9889, 0.5266, 0.9545], ["Ga", 0.6392, 0.4927, 0.6544], ["Ga", 0.3798, 0.7319, 0.7291], ["O", 0.3142, 0.6336, 0.6414], ["O", 0.9268, 0.0863, 0.8986], ["O", 0.0015, 0.9821, 0.7335], ["O", 0.0087, 0.982, 0.6436], ["O", 0.0281, 0.7094, 0.8399], ["O", 0.6904, 0.8247, 0.9641], ["O", 0.9936, 0.4828, 0.6374], ["O", 0.7155, 0.5243, 0.8114], ["O", 0.2628, 0.7257, 0.8524], ["Ga", 0.755, 0.0631, 0.8881], ["O", 0.7178, 0.2509, 0.8025], ["O", 0.4892, 0.5007, 0.6383], ["O", 0.8194, 0.0346, 0.689], ["O", 0.2564, 0.0161, 0.7473], ["O", 0.7555, 0.7644, 0.8503], ["La", 0.4477, 0.7266, 0.8846], ["Ga", 0.0812, 0.5688, 0.8518], ["Ga", 0.2436, 0.8679, 0.835], ["Ga", 0.2896, 0.4363, 0.8312], ["O", 0.1878, 0.8633, 0.96], ["O", 0.1917, 0.9425, 0.8021], ["Ga", 0.7878, 0.8816, 0.8181], ["La", 0.9683, 0.8788, 0.8767], ["Ga", 0.8402, 0.9082, 0.664], ["O", 0.44, 0.5711, 0.8497], ["O", 0.3602, 0.2977, 0.7413], ["O", 0.6507, 0.9507, 0.9185], ["Ga", 0.3399, 0.5353, 0.9471], ["O", 0.4535, 0.0446, 0.9202], ["O", 0.7558, 0.2187, 0.9041], ["O", 0.7855, 0.6171, 0.9622], ["O", 0.8, 0.6447, 0.6417], ["O", 0.6954, 0.8914, 0.6419], ["O", 0.2426, 0.7633, 0.7165], ["Ga", 0.8993, 0.7019, 0.6999], ["O", 0.5889, 0.6154, 0.9069], ["O", 0.5285, 0.0541, 0.7598], ["Ga", 0.0962, 0.6388, 0.921], ["Ga", 0.9153, 0.5276, 0.7489], ["O", 0.6227, 0.327, 0.6398], ["Ga", 0.1443, 0.4176, 0.7225], ["Ga", 0.6925, 0.0596, 0.6638], ["O", 0.7181, 0.0014, 0.8046], ["Ga", 0.0075, 0.3372, 0.6537], ["O", 0.015, 0.7429, 0.9132], ["Ga", 0.361, 0.0182, 0.7814], ["Ga", 0.3601, 0.3079, 0.7818], ["Ga", 0.6862, 0.3656, 0.8319], ["Ga", 0.8374, 0.3897, 0.8875], ["O", 0.5156, 0.7943, 0.7013], ["O", 0.8973, 0.812, 0.7946], ["O", 0.0849, 0.2309, 0.727], ["O", 0.3317, 0.2003, 0.9585], ["O", 0.5004, 0.5389, 0.9612], ["Ga", 0.6436, 0.7601, 0.7165], ["O", 0.1763, 0.8378, 0.6375], ["O", 0.1229, 0.438, 0.8305], ["Ga", 0.2392, 0.9251, 0.7146], ["O", 0.5147, 0.9841, 0.966], ["La", 0.142, 0.2457, 0.9206], ["La", 0.1412, 0.6592, 0.6696], ["Ga", 0.4869, 0.1534, 0.6602], ["Ga", 0.8159, 0.9746, 0.9404], ["Ga", 0.5712, 0.4521, 0.8951], ["O", 0.2354, 0.0169, 0.8547], ["O", 0.5517, 0.1896, 0.8467], ["O", 0.5833, 0.4348, 0.8563], ["Ga", 0.5958, 0.0533, 0.8283], ["O", 0.6338, 0.9743, 0.8591], ["O", 0.6205, 0.7117, 0.8025], ["Ga", 0.1779, 0.9844, 0.6572], ["O", 0.7236, 0.3761, 0.7423], ["O", 0.8587, 0.4108, 0.8486], ["O", 0.9049, 0.6891, 0.7396], ["O", 0.8836, 0.5291, 0.6951], ["O", 0.3748, 0.4705, 0.7936], ["Ga", 0.3589, 0.8705, 0.944], ["Ga", 0.6793, 0.6804, 0.9417], ["O", 0.1614, 0.0366, 0.9134], ["O", 0.9718, 0.0188, 0.8329], ["Ga", 0.145, 0.0717, 0.8185]]}, "definitions": "The barrier for holes is the channel's valence edge less the insulator's, and that for electrons is the insulator's conduction edge less the channel's. By our own rule, the glass's valence edge passes over one filled level for every 20 anions, which in oxides usually puts it 0.2 to 0.7 eV under the highest, and with nitrogen can put it further. Its conduction edge passes over up to as many empty levels that are spread over fewer than ten atoms.", "run_times": ["r²SCAN and HSE06 on the channel's crystal (4 atoms): 11 s on 16 vCPUs (Intel Xeon).", "melt, quench and vibrations of the glass with PET-MAD, 6 runs (120 atoms): 1,755 to 3,401 s each on 4 vCPUs (AMD EPYC, Intel Xeon).", "r²SCAN relaxation of the glass in the DFT code, 6 runs (120 atoms): 153 to 1,069 s each on 16 vCPUs (AMD EPYC, Intel Xeon).", "levels of the glass in the DFT code, once with HSE06 and twice with dielectric-dependent PBE0, 6 runs (120 atoms): 466 to 1,657 s each on 16 vCPUs (AMD EPYC, Intel Xeon).", "melt and quench of the insulator on the channel with PET-MAD, 10 runs (302 atoms): 784 to 2,167 s each on 16 vCPUs (AMD EPYC, Intel Xeon).", "r²SCAN relaxation of the stack in the DFT code, 10 runs (392 atoms): 313 to 996 s each on 16 vCPUs (AMD EPYC, Intel Xeon)."]}